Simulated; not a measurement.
{"series": "TiHCl3* → TiCl3* + H*, on the clean faces of conductors", "what_changes": "the face", "about": "These values are gathered from the members' own records, and the series may have further members that aren't given here. A pair of members is compared in the methods that have both. The methods disagree on it if two put it in opposite orders, each by more than any stated margin, and it's otherwise too close to tell if one is within that margin. Signs are counted likewise. A percentage is null where the mean size is within the margin. Agreement between methods doesn't show that they're right.", "quantities": [{"quantity": "the reaction's energy, in eV", "methods_and_checks": ["Plane-wave PAW DFT. rev-vdW-DF2 made the structures and vibrations, from starts that learned potentials proposed, and r²SCAN+rVV10, optB88-vdW and RPBE are single points on those structures. optB88-vdW is close kin to rev-vdW-DF2, so their agreement shows little, and RPBE has no dispersion, so it binds large fragments too weakly. A star marks what is adsorbed. Each fragment is alone in its cell on a clean face, where a film that grows is crowded and rough. Energies are electronic, with no zero-point energy unless they say so. Against 9 binding energies of H, O and small molecules on Ru, Rh and Ir, derived from measurements, the mean absolute error was 0.33 eV (29% of the mean size) in rev-vdW-DF2, 0.49 (43%) in r²SCAN+rVV10, 0.33 (29%) in optB88-vdW and 0.29 (25%) in RPBE. In rev-vdW-DF2, all of them were too strong. RPBE's error is mostly that of NH₃ and two alkanes, which it binds too weakly or not at all. In rev-vdW-DF2, 7 differences between them of over 0.2 eV (0.61 on average) were 25% off, and 100% had the right sign. So rev-vdW-DF2 missed our pass mark (0.2 eV and 25%, with differences under 50% off and 85% right in sign). Trends between faces are barely tested. No measured case had a halogen, a precursor or a large ligand, or was on Mo or a compound. In all 26 whole reactions that were checked against tabulated enthalpies (of metal halides, carbonyls and RuO₄), all four methods put the way from the gaseous precursor to the film too far uphill, by a mean 1.6 to 1.9 eV a molecule (47% to 57% of the mean size). Their spread doesn't show this error, and how it's shared among the steps is unknown."], "members": [{"member": "Al₃Ti(110)", "note": "TiCl3* has a moment in r²SCAN+rVV10 that differs from rev-vdW-DF2's by over 2 μB, so that energy may include the slab's own magnetism.", "rev-vdW-DF2": 0.4, "r²SCAN+rVV10": 0.3, "optB88-vdW": 0.42, "RPBE": 0.39}, {"member": "γ-TiAl(110)", "note": "TiCl3* has a moment, but r²SCAN+rVV10 would make the whole slab a magnet. So that method ran without spin, and its energy includes rev-vdW-DF2's change with spin, of -0.01 eV. TiCl3* has a moment in RPBE that differs from rev-vdW-DF2's by over 2 μB, so that energy may include the slab's own magnetism.", "rev-vdW-DF2": -0.01, "r²SCAN+rVV10": 0.01, "optB88-vdW": 0.02, "RPBE": -0.02}], "agreement": {"margin": 0.05, "all methods but RPBE": {"on_each_member's_sign": {"agree": 1, "disagree": 0, "too_close_to_tell": 1}, "on_each_pair's_order": {"agree": 1, "disagree": 0}}, "all methods": {"on_each_member's_sign": {"agree": 1, "disagree": 0, "too_close_to_tell": 1}, "on_each_pair's_order": {"agree": 1, "disagree": 0}}, "r²SCAN+rVV10 against rev-vdW-DF2": {"on_each_member's_sign": {"agree": 1, "disagree": 0, "too_close_to_tell": 1}, "on_each_pair's_order": {"agree": 1, "disagree": 0}, "mean_difference": -0.04, "mean_absolute_difference_as_percent_of_the_mean_size": 29.3, "mean_absolute_difference_in_changes_between_members_as_percent_of_their_mean_size": 29.3}, "optB88-vdW against rev-vdW-DF2": {"on_each_member's_sign": {"agree": 1, "disagree": 0, "too_close_to_tell": 1}, "on_each_pair's_order": {"agree": 1, "disagree": 0}, "mean_difference": 0.025, "mean_absolute_difference_as_percent_of_the_mean_size": 12.2, "mean_absolute_difference_in_changes_between_members_as_percent_of_their_mean_size": 2.4}, "RPBE against rev-vdW-DF2": {"on_each_member's_sign": {"agree": 1, "disagree": 0, "too_close_to_tell": 1}, "on_each_pair's_order": {"agree": 1, "disagree": 0}, "mean_difference": -0.01, "mean_absolute_difference_as_percent_of_the_mean_size": 4.9, "mean_absolute_difference_in_changes_between_members_as_percent_of_their_mean_size": 0.0}}}, {"quantity": "the barrier, as the rise from the reactants to the highest of them, the top and the products, in eV", "methods_and_checks": ["Plane-wave PAW DFT. rev-vdW-DF2 made the structures and vibrations, from starts that learned potentials proposed, and r²SCAN+rVV10, optB88-vdW and RPBE are single points on those structures. optB88-vdW is close kin to rev-vdW-DF2, so their agreement shows little, and RPBE has no dispersion, so it binds large fragments too weakly. A star marks what is adsorbed. Each fragment is alone in its cell on a clean face, where a film that grows is crowded and rough. Energies are electronic, with no zero-point energy unless they say so. Against 15 barriers of small molecules on Ru, Rh, Ir and NiAl, derived from measurements (three are those of functionals that match molecular beams, one of them RPBE), the mean absolute error was 0.41 eV (46% of the mean size) in rev-vdW-DF2, 0.50 (55%) in r²SCAN+rVV10, 0.35 (39%) in optB88-vdW and 0.16 (18%) in RPBE. On average rev-vdW-DF2 put the 7 from the gas 0.56 eV (77%) too low, the 5 splittings on the surface 0.29 eV (31%) too low and the 3 recombinations 0.28 eV (22%) too high. In rev-vdW-DF2, 29 differences between them of over 0.2 eV (0.87 on average) were 58% off, and 86% had the right sign. So rev-vdW-DF2 missed our pass mark (0.2 eV and 25%, with differences under 50% off and 85% right in sign). RPBE met it. Trends between faces are barely tested. No measured case had a halogen, a precursor or a large ligand, or was on Mo or a silicide. In all 26 whole reactions that were checked against tabulated enthalpies (of metal halides, carbonyls and RuO₄), all four methods put the way from the gaseous precursor to the film too far uphill, by a mean 1.6 to 1.9 eV a molecule (47% to 57% of the mean size). Their spread doesn't show this error, and how it's shared among the steps is unknown."], "members": [{"member": "Al₃Ti(110)", "note": "TiCl3* has a moment in r²SCAN+rVV10 that differs from rev-vdW-DF2's by over 2 μB, so that energy may include the slab's own magnetism. The top has a moment in r²SCAN+rVV10 that differs from rev-vdW-DF2's by over 2 μB, so that energy may include the slab's own magnetism.", "rev-vdW-DF2": 0.76, "r²SCAN+rVV10": 0.73, "optB88-vdW": 0.78, "RPBE": 0.71}, {"member": "γ-TiAl(110)", "note": "TiCl3* has a moment, but r²SCAN+rVV10 would make the whole slab a magnet. So that method ran without spin, and its energy includes rev-vdW-DF2's change with spin, of -0.01 eV. TiCl3* has a moment in RPBE that differs from rev-vdW-DF2's by over 2 μB, so that energy may include the slab's own magnetism.", "rev-vdW-DF2": 0.54, "r²SCAN+rVV10": 0.6, "optB88-vdW": 0.59, "RPBE": 0.59}], "agreement": {"margin": 0.05, "all methods but RPBE": {"on_each_member's_sign": {"agree": 2, "disagree": 0}, "on_each_pair's_order": {"agree": 1, "disagree": 0}}, "all methods": {"on_each_member's_sign": {"agree": 2, "disagree": 0}, "on_each_pair's_order": {"agree": 1, "disagree": 0}}, "r²SCAN+rVV10 against rev-vdW-DF2": {"on_each_member's_sign": {"agree": 2, "disagree": 0}, "on_each_pair's_order": {"agree": 1, "disagree": 0}, "mean_difference": 0.015, "mean_absolute_difference_as_percent_of_the_mean_size": 6.9, "mean_absolute_difference_in_changes_between_members_as_percent_of_their_mean_size": 40.9}, "optB88-vdW against rev-vdW-DF2": {"on_each_member's_sign": {"agree": 2, "disagree": 0}, "on_each_pair's_order": {"agree": 1, "disagree": 0}, "mean_difference": 0.035, "mean_absolute_difference_as_percent_of_the_mean_size": 5.4, "mean_absolute_difference_in_changes_between_members_as_percent_of_their_mean_size": 13.6}, "RPBE against rev-vdW-DF2": {"on_each_member's_sign": {"agree": 2, "disagree": 0}, "on_each_pair's_order": {"agree": 1, "disagree": 0}, "mean_difference": 0.0, "mean_absolute_difference_as_percent_of_the_mean_size": 7.7, "mean_absolute_difference_in_changes_between_members_as_percent_of_their_mean_size": 45.5}}}]}